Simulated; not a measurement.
{"formula": "K2CrO4", "space_group": "Pnma", "property": "relaxed structure and ground state", "method": {"name": "B3LYP", "program": "dft", "in_general": "The crystal is relaxed with density functional theory in a plane-wave PAW code, using B3LYP, a hybrid functional that was fitted to molecules, with a fifth of exact exchange, with spin. DFT starts from a learned potential's guess (PET-MAD or PET-OMat) where that lies near the starting structure, and from the starting structure too where the guess goes far. A few collinear magnetic orders are tried wherever a moment survives, and the relaxation keeps the starting symmetry unless such an order lowers it. All this is at 0 K, for perfectly ordered crystals, without zero-point energy, spin–orbit coupling, a Hubbard U or long-range dispersion forces. Here r²SCAN relaxes each crystal first and searches its magnetic orders. B3LYP then relaxes it again on a coarser k-mesh, and its energy is corrected to the usual mesh by the change that r²SCAN shows between the two. In HSE06, where we tested it, that leaves an error of about 2 meV per atom in an insulator, and up to 20 in a metal. Where both functionals give a crystal no moments and a gap of over 0.15 eV, and r²SCAN shows that the coarser mesh displaces its structure, that is corrected in the same way."}, "values": {"volume_Å3_per_atom": 17.83, "density_g_per_cm3": 2.58, "formation_energy_eV_per_atom": -2.067, "band_gap_eV": 4.84, "least_direct_gap_eV": 4.85, "magnetic_order": "none"}, "structure": {"cell": {"a": 7.786, "b": 6.119, "c": 10.48}, "sites": [["K", "4c", -0.01, 0.25, 0.2055], ["K", "4c", 0.3244, 0.25, 0.9292], ["Cr", "4c", 0.279, 0.25, 0.5902], ["O", "4c", 0.1689, 0.25, 0.4559], ["O", "4c", 0.4836, 0.25, 0.5591], ["O", "8d", 0.2302, 0.031, 0.673]], "relaxed_in": "B3LYP", "starting_structure": "a measured one from the Crystallography Open Database", "before_relaxation": {"space_group": "Pnma", "cell": {"a": 7.663, "b": 5.922, "c": 10.388}, "sites": [["K", "4c", 0.0111, 0.25, 0.1998], ["K", "4c", 0.3346, 0.25, 0.9145], ["Cr", "4c", 0.271, 0.25, 0.5794], ["O", "4c", 0.1976, 0.25, 0.43], ["O", "4c", 0.4845, 0.25, 0.58], ["O", "8d", 0.1978, 0.0233, 0.6529]]}}, "measured": ["Measured at an unlisted temperature: a = 7.663 Å, b = 5.922 Å and c = 10.388 Å (McGinnety, Acta Crystallographica B, 1972; COD 9007570). The relaxed volume is 5.9% larger. In the measured cell, the relaxed fractional coordinates put the farthest atom 0.35 Å from its measured place. One K atom's nearest Cr in the measured crystal lies at 3.34 Å, and in the relaxed one those two lie 3.55 Å apart. Either the calculation or the measurement may be at fault, since published coordinates are often much less sure than the cell."], "notes_on_the_results": {"notes": ["Relaxed K₂CrO₄: space group Pnma, 28 atoms in the primitive cell, 17.83 Å³ per atom, 2.58 g/cm³", "Neighbours: K1 has 9 O (7 at 2.74 to 3.02 and 2 at 3.43 Å). K2 has 8 O at 2.66 to 3.11 Å [2 more O at 3.60 Å]. Cr has 4 O (1 at 1.63, 2 at 1.64 and 1 at 1.65 Å) [CrO₄ tetrahedron]. O1 has 1 Cr at 1.65 Å and 5 K at 2.94 to 3.07 Å. O2 has 1 Cr at 1.63 Å and 4 K (1 at 2.66, 1 at 2.77 and 2 at 3.43 Å). O3 has 1 Cr at 1.64 Å and 4 K at 2.74 to 3.11 Å. The shortest K–Cr distance is 3.51 Å and K–K 3.89 Å.", "Formation energy: −2.067 eV per atom, from bcc K (space group Im-3m), antiferromagnetic bcc Cr (space group Im-3m) and O₂ molecules.", "Magnetism: no moments. No lower state with moments came from a search in r²SCAN, or from a start with high spins in B3LYP.", "r²SCAN had relaxed the crystal to 16.52 Å³ per atom.", "Band gap (B3LYP): 4.84 eV, indirect, from Γ to a point near k = (0, 0.27, 0). At their nearest, the two edges' k-points lie 0.27 Å⁻¹ apart. The least direct gap is 4.85 eV, at Γ. On this structure r²SCAN's gap is 3.36 eV, and its least direct gap is 3.37 eV. Here k is in the reciprocal axes of the conventional cell."]}, "run_times": {"this_calculation": ["The learned potential PET-OMat, first guess at the structure, which DFT may not use (28 atoms): 11 s on 4 vCPUs (AMD EPYC).", "r²SCAN single point, 3 runs (28 atoms): from 8 s (8 k-points) to 53 s (24 k-points, spin-polarised) on 4 vCPUs, summing to 76 s.", "r²SCAN single point (28 atoms, 72 k-points): 18 s on 16 vCPUs (AMD EPYC).", "r²SCAN relaxation (28 atoms, 24 k-points, 7 steps): 54 s on 16 vCPUs (AMD EPYC).", "B3LYP single point, 3 runs (28 atoms, 8 k-points): from 2.4 min to 4.3 min (both of those: spin-polarised) on 16 vCPUs, summing to 10 min.", "PBEsol+U single point (28 atoms, 8 k-points, spin-polarised): 16 s on 4 vCPUs (Intel Xeon).", "B3LYP relaxation (28 atoms, 8 k-points, 14 steps): 15 min on 16 vCPUs (AMD EPYC).", "r²SCAN single point with band energies, 2 runs (28 atoms, 24 k-points): 12 s (bands at 58 k-points) and 13 s (bands at 11 k-points) on 16 vCPUs (AMD EPYC).", "B3LYP single point with band energies (28 atoms, 12 k-points, bands at 2 k-points): 2.2 min on 16 vCPUs (AMD EPYC).", "Together these used 7.7 vCPU-hours."]}}